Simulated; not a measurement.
{"formula": "ScAg7Zn5", "space_group": "Imm2", "property": "plasma frequency and Fermi velocity", "method": {"name": "r²SCAN", "program": "The DFT code and BoltzTraP2 26.3.1", "known_error": "In our tests on 28 metals, its plasma frequencies missed the measured ones by 13% in the median and were mostly too high, most of all in the magnets Fe and FeSn, at 1.7 and 2.6 times the measured."}, "notes": ["BoltzTraP2 interpolated the bands from 407 irreducible k-points. The sums over the Fermi surface are at 300 K, without spin–orbit coupling. The plasma frequency is Drude's, unscreened. All electrons are taken to have one mean free path λ, which isn't calculated. Correlations that make electrons heavier are left out."], "structure": {"cell": {"a": 5.094, "b": 9.137, "c": 9.222}, "sites": [["Sc", "2a", 0, 0, 0], ["Ag", "2a", 0, 0, 0.3449], ["Ag", "2a", 0, 0, 0.6499], ["Ag", "2b", 0, 0.5, 0.2843], ["Ag", "4d", 0, 0.2996, 0.5088], ["Ag", "4d", 0, 0.3457, 0.0031], ["Zn", "2b", 0, 0.5, 0.7245], ["Zn", "8e", 0.2493, 0.2515, 0.7563]], "relaxed_in": "r²SCAN", "starting_structure": "a calculated one from the Alexandria database"}, "values": {"plasma_frequency_eV": 4.97, "rms_fermi_velocity_1e5_m_per_s": 6.25, "resistivity_times_mean_free_path_1e-16_ohm_m2": 13.4, "lowest_plasma_frequency_eV": 4.6, "highest_plasma_frequency_eV": 5.46, "resistivity_times_mean_free_path_along_best_axis_1e-16_ohm_m2": 11.6, "resistivity_times_mean_free_path_along_worst_axis_1e-16_ohm_m2": 15.3}, "ground_state": {"method": "r²SCAN", "program": "dft", "energy_above_hull_meV_per_atom": 27, "magnetic_order": "none"}, "notes_on_the_results": {"notes": ["The plasma frequency is 5.46 eV along a, 4.80 along b and 4.60 along c, with a root mean square of 4.97. On their own k-mesh, these sums have 0.40 states per eV and atom at the Fermi level.", "The resistivity times λ is 11.6 × 10⁻¹⁶ Ω m² along a, 14.0 along b and 15.3 along c, with a harmonic mean of 13.4."]}, "run_times": {"this_property": ["r²SCAN single point with band energies, 5 runs (13 atoms, 256 k-points): from 20 s (bands at 72 k-points) to 48 s (bands at 407 k-points) on 16 vCPUs, summing to 2.9 min.", "BoltzTraP2, band interpolation and Boltzmann transport, 3 runs (13 atoms, 8 bands): from 7 s (72 irreducible k-points) to 16 s (407 irreducible k-points) on 4 vCPUs, summing to 32 s.", "Together these used 49 vCPU-minutes."]}}